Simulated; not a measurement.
{"formula": "Sc2HfPt3", "space_group": "Immm", "property": "optical response and colour of a metal", "method": {"name": "r²SCAN", "program": "dft", "known_error": "In our tests on 21 metals, its reflectance near 633 nm missed the measured one by 4 percentage points in the median, but by 19 to 28 in copper, TiN and AuAl₂, and in an earlier test by 38 in VN."}, "notes": ["The spectrum is that of independent particles, without local fields or spin–orbit coupling. The free electrons' damping isn't calculated, but taken as 0.1 eV. The transitions between bands are smeared by 0.1 eV, and their lifetimes, which would smooth peaks and dips, are left out.", "A reflectance is a flat surface's at normal incidence, and the colour is that of its mirror reflection in daylight. They and ε are means over polarisations. The film is free-standing and has that mean ε, and the sunlight is AM1.5G. The sphere is far smaller than the wavelength, and a value for a range is a mean over photon energy.", "The lowest plasmon is taken as the first energy at which ε₁ rises through zero with an ε₂ under 2, or under 5 if that zero is sharp. The strongest peak of energy loss can lie far higher. Over 8 eV ε₁ often grazes zero, so the plasmon can be many eV wide, and another zero could have counted. Its energy hasn't been tested against measurement."], "structure": {"cell": {"a": 3.41, "b": 4.336, "c": 15.084}, "sites": [["Sc", "4i", 0, 0, 0.3226], ["Hf", "2b", 0, 0.5, 0.5], ["Pt", "2d", 0.5, 0, 0.5], ["Pt", "4i", 0, 0, 0.1407]], "relaxed_in": "r²SCAN", "starting_structure": "a guess, made by putting other elements into another crystal's structure, and relaxing or resizing it with learned potentials"}, "values": {"unscreened_plasma_energy_of_free_electrons_eV": 3.94, "least_unscreened_plasma_energy_over_polarisations_eV": 2.33, "polarisation_of_plasmon_and_onset": "along a", "lowest_plasmon_eV": 12.44, "interband_onset_eV": null, "reflectance_percent": {"450 nm": 46, "550 nm": 52, "633 nm": 55, "650 nm": 56}, "permittivity_at_633_nm": {"ε1": 1.1, "ε2": 20}, "interband_ε2": {"0.5 eV": 45, "0.75 eV": 36, "1 eV": 31, "1.25 eV": 22, "1.5 eV": 22, "2 eV": 20, "3 eV": 9.2, "5 eV": 13}, "colour_CIELAB": {"L*": 78, "a*": -1, "b*": 6, "C*": 7}, "sunlight_absorbed_by_an_opaque_piece_percent": 44, "daylight_through_a_10_nm_film_percent": 25, "width_of_hyperbolic_range_eV": 0.0, "absorption_of_a_small_sphere_in_water_um2_per_um3": {"400 to 700 nm": 18, "700 to 1350 nm": 5.1}, "mean_interband_ε2_from_800_to_2500_nm": 30}, "ground_state": {"method": "r²SCAN", "program": "dft", "energy_above_hull_meV_per_atom": 9, "magnetic_order": "none"}, "notes_on_the_results": {"notes": ["The free electrons' plasma energy is 3.94 eV (5.2 along a, 3.7 along b and 2.3 along c). The plasmon is given for light polarised along a, where the crystal conducts best. That polarisation's ε₁ first rises through zero at 3.15 eV, but with an ε₂ of 8.4 that is too damped to count as a plasmon. The lowest zero that is sharp, or has little loss, is the plasmon at 12.44 eV.", "Up to 8 eV, the mean ε₂ of the transitions between bands has a local peak of 13 at 4.8 eV. For light polarised along a, the ε₂ of the transitions between bands is already over 1 at 0.3 eV, the lowest energy that is looked at, so no onset is given. A clear window, in which it stays under 1 just above the plasmon, is looked for only where the plasmon lies under 5 eV.", "At 633 nm, by axis, ε is −6.6 + 13i along a, 1.8 + 26i along b and 8.2 + 21i along c. Depending on the polarisation, it reflects 59% along a, 57% along b and 50% along c, a contrast of 9 points.", "Between 0.5 and 5 eV, a small sphere of it in water absorbs with its most prominent peak at 2.96 eV, where its cross-section for each volume is 28 μm² per μm³ and ε is −0.84 + 9.4i for the polarisation that absorbs most. By 5 eV that cross-section has risen further, to 36. The sphere's plasmon needs ε₁ near −3.5 and a small ε₂.", "From 0.40 eV to 2.52 eV, ε₁ is negative for one polarisation and positive for another, and that is the widest of several such stretches. But to count as hyperbolic it has to be larger in size than ε₂ in both, and no such range is 0.05 eV wide. Within that stretch it comes nearest at 0.66 eV, where ε is −53 + 47i along a, −12 + 52i along b and 21 + 34i along c.", "The remaining notes are on the crystal's structure and ground state.", "Spin–orbit coupling takes the ground state's density of states at the Fermi level from 0.51 to 0.40 per eV per atom."]}, "run_times": {"this_property": ["r²SCAN single point with independent-particle optics (6 atoms, 560 k-points, 140-point k-mesh for the optics, 117 bands, k·p interpolation between the k-points): 72 s on 4 vCPUs (AMD EPYC)."]}}